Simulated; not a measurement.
{"formula": "NbV3O8", "space_group": "Cm", "property": "a calculation that gave no result", "of": {"calculation": "a search for hops corrected by DFT", "settings": {"ion": "O", "by": "vacancy", "directions": 3}}, "method": {"name": "a search for hops corrected by DFT, for the crystal as relaxed in r²SCAN+U (U = 1 eV on V)", "program": "UPET 0.3.1, and the DFT code"}, "notes": ["The remaining notes are on the crystal's structure and ground state.", "In our tests on oxides, the gap in r²SCAN with a U missed measured ones by 0.5 eV on average, and was about as often too wide as too narrow.", "r²SCAN+U can choose the wrong magnetic order, or give one to a crystal that really has none."], "caution": "Some of these results are doubtful; see the notes after them.", "structure": {"cell": {"a": 12.191, "b": 3.794, "c": 6.59, "beta": 106.45}, "sites": [["Nb", "2a", 0, 0, 0], ["V", "2a", 0.0998, 0, 0.5808], ["V", "2a", 0.2956, 0, 0.9725], ["V", "2a", 0.3963, 0, 0.5445], ["O", "2a", 0.0635, 0, 0.2816], ["O", "2a", 0.1352, 0, 0.9068], ["O", "2a", 0.2497, 0, 0.6453], ["O", "2a", 0.3332, 0, 0.2889], ["O", "2a", 0.4617, 0, 0.9357], ["O", "2a", 0.5569, 0, 0.5713], ["O", "2a", 0.8342, 0, 0.9837], ["O", "2a", 0.9371, 0, 0.6283]], "relaxed_in": "r²SCAN+U (U = 1 eV on V)", "starting_structure": "a calculated one from the Materials Project"}, "ground_state": {"method": "r²SCAN+U", "program": "dft", "energy_above_hull_meV_per_atom": 30, "magnetic_order": "antiferromagnetic"}, "notes_on_the_results": {"notes": ["Those differ slightly, which adds to the error of any difference between the runs, and can by itself fail a check.", "No barrier is given for O by vacancies in all three directions, since one candidate hop's saddle wasn't reached or wasn't sought, and the learned potential's rough energy halfway along it, 1.58 eV in this supercell, leaves open that this hop gives a lower path, once 0.49 eV is allowed for that energy's error. The search ran in the learned potential PET-OMat, in a supercell of 72 atoms that repeats every 9.5 Å, with the crystal's lattice held. The vacancy is made by removing O²⁻, against a uniform background charge. In PET-OMat the perfect supercell is slightly unstable: relaxed from small random shifts, its atoms end up to 0.09 Å from their sites, and its energy falls by 0.6 meV per atom, or 0.04 eV in all. The hops are those of the distorted supercell, with one of each kind standing for the rest. As the potential relaxes it in this supercell, without DFT, the vacancy is lowest at O4. It is 0.29 eV higher at O6, 0.64 eV higher at O8, 0.65 eV higher at O3 and 0.66 eV higher at O1. In r²SCAN+U, O6 is the lowest, and O4 is 0.58 eV higher and O2 is 2.03 eV higher. Energies are counted from the vacancy's lowest form, and the potential's values, in the same supercell, are in brackets. Those values and all of the potential's other figures below come from structures that the potential relaxed and DFT didn't. The potential's figures are counted from its own lowest form, which it puts 0.29 eV below the one that is lowest in r²SCAN+U. The vacancy's hops calculated in r²SCAN+U are one from O6 to O4, of 2.83 Å in the ac plane, with its saddle at 1.65 eV (1.31); one from O6 to O1, of 2.71 Å, at 1.94 eV (1.57); one from O3 to O2, of 2.51 Å along [1 0 −2], at 2.05 eV (2.01); one from O6 to O3, of 2.95 Å, at 2.10 eV (2.05); one from O1 to O2, of 2.84 Å in the ac plane, at 2.19 eV (1.79); one from O3 to O7, of 2.89 Å, at 2.34 eV (2.07); one from O3 to O1, of 2.80 Å along [102], at 2.61 eV (2.21). The potential's own energies, on structures that it relaxed and DFT didn't, give 2.05 eV in this supercell. Taken as they stand, DFT's give a path in all three directions at 2.19 eV. That figure is at best an upper limit, and doesn't count as a value. The path also needs 1 other kind of hop, with a lower saddle, which only the potential calculated. In the supercell the potential has 0.83 eV for the saddle that limits its own easiest path, and on the same structures, with no atom moved, a second potential, MACE-MPA-0, has 0.58 eV."]}, "run_times": {"this_calculation": ["The learned potential PET-OMat, relaxations and nudged elastic bands for a vacancy's hops, then single points of the smaller cell in MACE-MPA-0 (71 atoms, at least 29 paths, minima and saddles relaxed again with 287 atoms): 83 min on 16 vCPUs (AMD EPYC).", "The learned potential PET-OMat, finite-difference Hessian to precondition DFT's steps, 10 runs (71 atoms): 49 to 59 s each on 4 vCPUs (AMD EPYC), summing to 9.0 min.", "r²SCAN+U single point, 68 runs (71 atoms, 1 k-point, spin-polarised, charged cell): 41 s to 3.6 min each on 4 vCPUs (AMD EPYC), summing to 91 min.", "r²SCAN+U single point, 6 runs (71 atoms, 1 k-point, spin-polarised, charged cell): 3.6 to 5.1 min each on 4 vCPUs (AMD EPYC), summing to 25 min.", "r²SCAN+U single point, 2 runs (71 atoms, 1 k-point, spin-polarised, charged cell): 2.8 to 6.0 min each on 16 vCPUs (AMD EPYC).", "r²SCAN+U single point, with its SCF unconverged, 2 runs (71 atoms, 1 k-point, spin-polarised, charged cell): 7.9 to 8.8 min each on 4 vCPUs (AMD EPYC).", "Together these used 34 vCPU-hours."]}}